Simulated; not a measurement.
{"formula": "Cr2CoB2", "space_group": "P4/mbm", "property": "optical response and colour of a metal", "method": {"name": "r²SCAN", "program": "dft", "known_error": "In our tests on 21 metals, its reflectance near 633 nm missed the measured one by 4 percentage points in the median, but by 19 to 28 in copper, TiN and AuAl₂, and in an earlier test by 38 in VN."}, "notes": ["The spectrum is that of independent particles, without local fields or spin–orbit coupling. The free electrons' damping isn't calculated, but taken as 0.1 eV. The transitions between bands are smeared by 0.1 eV, and their lifetimes, which would smooth peaks and dips, are left out.", "A reflectance is a flat surface's at normal incidence, and the colour is that of its mirror reflection in daylight. They and ε are means over polarisations. The film is free-standing and has that mean ε, and the sunlight is AM1.5G. The sphere is far smaller than the wavelength, and a value for a range is a mean over photon energy.", "These are the figures of the magnetic order that is given, and can change much with that order. The plasma energy and colour can be far off if the moments are false.", "The lowest plasmon is taken as the first energy at which ε₁ rises through zero with an ε₂ under 2, or under 5 if that zero is sharp. The strongest peak of energy loss can lie far higher. Over 8 eV ε₁ often grazes zero, so the plasmon can be many eV wide, and another zero could have counted. Its energy hasn't been tested against measurement.", "The remaining notes are on the crystal's structure and ground state.", "r²SCAN puts the magnetic metals Cr, Fe and Co too low in energy beside many of their compounds, so one that has been made can seem unstable, most of all where that element is among its competing phases.", "r²SCAN can give a metal moments that are too large, or that the real one lacks, and can choose the wrong order."], "values": {"unscreened_plasma_energy_of_free_electrons_eV": 2.91, "least_unscreened_plasma_energy_over_polarisations_eV": 2.75, "polarisation_of_plasmon_and_onset": "along c", "lowest_plasmon_eV": 12.36, "interband_onset_eV": null, "reflectance_percent": {"450 nm": 49, "550 nm": 55, "633 nm": 54, "650 nm": 54}, "permittivity_at_633_nm": {"ε1": 5.3, "ε2": 24}, "interband_ε2": {"0.5 eV": 58, "0.75 eV": 40, "1 eV": 31, "1.25 eV": 28, "1.5 eV": 32, "2 eV": 24, "3 eV": 18, "5 eV": 10}, "colour_CIELAB": {"L*": 78, "a*": -2, "b*": 4, "C*": 5}, "sunlight_absorbed_by_an_opaque_piece_percent": 44, "daylight_through_a_10_nm_film_percent": 19, "width_of_hyperbolic_range_eV": 0.0, "absorption_of_a_small_sphere_in_water_um2_per_um3": {"400 to 700 nm": 12, "700 to 1350 nm": 4.0}, "mean_interband_ε2_from_800_to_2500_nm": 36}, "structure": {"cell": {"a": 5.488, "c": 2.973}, "sites": [["Cr", "4g", 0.1735, 0.6735, 0], ["Co", "2b", 0, 0, 0.5], ["B", "4h", 0.3845, 0.8845, 0.5]], "relaxed_in": "r²SCAN", "starting_structure": "a calculated one from the Alexandria database"}, "ground_state": {"method": "r²SCAN", "program": "dft", "energy_above_hull_meV_per_atom": 25, "magnetic_order": "ferromagnetic"}, "notes_on_the_results": {"notes": ["The free electrons' plasma energy is 2.91 eV (2.7 across c and 3.2 along c). The plasmon is given for light polarised along c, where the crystal conducts best. That polarisation's ε₁ first rises through zero at 0.48 eV, but with an ε₂ of 53 that is too damped to count as a plasmon. The lowest zero that is sharp, or has little loss, is the plasmon at 12.36 eV.", "For light polarised along c, the ε₂ of the transitions between bands is already over 1 at 0.3 eV, the lowest energy that is looked at, so no onset is given. A clear window, in which it stays under 1 just above the plasmon, is looked for only where the plasmon lies under 5 eV.", "The absorption of a small sphere of it in water has no strong, clear peak between 0.5 and 5 eV, but rises to 52 μm² per μm³ by 5 eV. The sphere's plasmon needs ε₁ near −3.5 and a small ε₂.", "From 3.32 eV to 4.46 eV, ε₁ is negative for one polarisation and positive for another, and that is the widest of several such stretches. But to count as hyperbolic it has to be larger in size than ε₂ in both, and no such range is 0.05 eV wide. Within that stretch it comes nearest at 3.56 eV, where ε is −1.7 + 16i across c and 2.9 + 15i along c."]}, "run_times": {"this_property": ["r²SCAN single point with independent-particle optics (10 atoms, 980 k-points, 490-point k-mesh for the optics, 120 bands, k·p interpolation between the k-points, spin-polarised): 1.9 min on 4 vCPUs (AMD EPYC)."]}}